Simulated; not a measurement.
{"formula": "Ca2Si5N8", "space_group": "Cc", "property": "infrared spectrum", "method": {"name": "r²SCAN, from the harmonic vibrations at Γ and the Born charges", "program": "dft", "known_error": "In our tests of r²SCAN on 200 measured infrared and Raman lines of 41 crystals, half of the frequencies were within 1.6% and nine in ten within 7%, soft ones worst, but no intensity was compared with a measurement."}, "notes": ["By symmetry, the optical modes are 43A′ + 44A″, seen in both Raman and infrared spectra.", "Only a few kinds of bond are examined in naming a mode's motion, so it may also stretch others.", "The lines are at their harmonic, transverse frequencies. Stability away from Γ wasn't calculated. Intensities are areas, averaged over directions and for a mole of the formula as it's written. A relative one has the largest as 100. Brackets give the direction of the field that is absorbed. Only the main shares of the kinetic energy are given.", "The remaining notes are on the crystal's structure and ground state.", "The gap in r²SCAN is typically 20 to 30% too narrow, by our tests."], "values": {"infrared_active_lines": 87, "strongest_line_cm-1": 916, "its_intensity_km_per_mol": 2569, "total_intensity_km_per_mol": 17906, "highest_polar_longitudinal_frequency_cm-1": 1135, "lines": [{"frequency_cm-1": 100, "symmetry": "A″ (∥ b)", "relative_intensity": 0, "raman_active": true, "kinetic_energy": "Ca 42%, N 38%, Si 20%"}, {"frequency_cm-1": 112, "symmetry": "A′ (⊥ b)", "relative_intensity": 10, "raman_active": true, "kinetic_energy": "Ca 69%, N 17%"}, {"frequency_cm-1": 113, "symmetry": "A″ (∥ b)", "relative_intensity": 0, "raman_active": true, "kinetic_energy": "N 62%, Si 20%, Ca 19%"}, {"frequency_cm-1": 130, "symmetry": "A″ (∥ b)", "relative_intensity": 1, "raman_active": true, "kinetic_energy": "Ca 92%"}, {"frequency_cm-1": 154, "symmetry": "A′ (⊥ b)", "relative_intensity": 0, "raman_active": true, "kinetic_energy": "Ca 94%"}, {"frequency_cm-1": 160, "symmetry": "A′ (⊥ b)", "relative_intensity": 0, "raman_active": true, "kinetic_energy": "N 49%, Ca 42%"}, {"frequency_cm-1": 176, "symmetry": "A″ (∥ b)", "relative_intensity": 0, "raman_active": true, "kinetic_energy": "Ca 47%, N 31%, Si 22%"}, {"frequency_cm-1": 178, "symmetry": "A″ (∥ b)", "relative_intensity": 0, "raman_active": true, "kinetic_energy": "Ca 87%"}, {"frequency_cm-1": 188, "symmetry": "A′ (⊥ b)", "relative_intensity": 2, "raman_active": true, "kinetic_energy": "Ca 50%, N 29%, Si 21%"}, {"frequency_cm-1": 190, "symmetry": "A″ (∥ b)", "relative_intensity": 0, "raman_active": true, "kinetic_energy": "Ca 69%, N 16%"}, {"frequency_cm-1": 200, "symmetry": "A′ (⊥ b)", "relative_intensity": 5, "raman_active": true, "kinetic_energy": "N 48%, Ca 33%, Si 19%"}, {"frequency_cm-1": 206, "symmetry": "A′ (⊥ b)", "relative_intensity": 7, "raman_active": true, "kinetic_energy": "Ca 58%, N 21%, Si 21%"}, {"frequency_cm-1": 214, "symmetry": "A′ (⊥ b)", "relative_intensity": 0, "raman_active": true, "kinetic_energy": "Ca 66%, N 21%"}, {"frequency_cm-1": 237, "symmetry": "A″ (∥ b)", "relative_intensity": 2, "raman_active": true, "kinetic_energy": "Ca 45%, N 39%, Si 17%"}, {"frequency_cm-1": 242, "symmetry": "A′ (⊥ b)", "relative_intensity": 0, "raman_active": true, "kinetic_energy": "N 56%, Si 28%, Ca 17%"}, {"frequency_cm-1": 248, "symmetry": "A″ (∥ b)", "relative_intensity": 4, "raman_active": true, "kinetic_energy": "N 39%, Ca 38%, Si 23%"}, {"frequency_cm-1": 256, "symmetry": "A′ (⊥ b)", "relative_intensity": 1, "raman_active": true, "kinetic_energy": "N 45%, Ca 31%, Si 24%"}, {"frequency_cm-1": 274, "symmetry": "A′ (⊥ b)", "relative_intensity": 0, "raman_active": true, "kinetic_energy": "Si 40%, N 36%, Ca 24%"}, {"frequency_cm-1": 275, "symmetry": "A″ (∥ b)", "relative_intensity": 0, "raman_active": true, "kinetic_energy": "N 39%, Ca 37%, Si 24%"}, {"frequency_cm-1": 276, "symmetry": "A″ (∥ b)", "relative_intensity": 2, "raman_active": true, "kinetic_energy": "N 45%, Si 28%, Ca 27%"}, {"frequency_cm-1": 287, "symmetry": "A″ (∥ b)", "relative_intensity": 0, "raman_active": true, "kinetic_energy": "N 36%, Ca 35%, Si 29%"}, {"frequency_cm-1": 300, "symmetry": "A′ (⊥ b)", "relative_intensity": 0, "raman_active": true, "kinetic_energy": "N 68%, Si 24%"}, {"frequency_cm-1": 309, "symmetry": "A′ (⊥ b)", "relative_intensity": 0, "raman_active": true, "kinetic_energy": "Si 43%, N 32%, Ca 24%"}, {"frequency_cm-1": 320, "symmetry": "A′ (⊥ b)", "relative_intensity": 8, "raman_active": true, "kinetic_energy": "N 70%, Si 25%"}, {"frequency_cm-1": 326, "symmetry": "A″ (∥ b)", "relative_intensity": 0, "raman_active": true, "kinetic_energy": "Si 50%, N 48%"}, {"frequency_cm-1": 333, "symmetry": "A″ (∥ b)", "relative_intensity": 0, "raman_active": true, "kinetic_energy": "Si 59%, N 39%"}, {"frequency_cm-1": 345, "symmetry": "A″ (∥ b)", "relative_intensity": 0, "raman_active": true, "kinetic_energy": "N 74%, Si 24%"}, {"frequency_cm-1": 356, "symmetry": "A″ (∥ b)", "relative_intensity": 3, "raman_active": true, "kinetic_energy": "N 50%, Si 38%"}, {"frequency_cm-1": 370, "symmetry": "A′ (⊥ b)", "relative_intensity": 7, "raman_active": true, "kinetic_energy": "N 61%, Si 37%"}, {"frequency_cm-1": 372, "symmetry": "A″ (∥ b)", "relative_intensity": 1, "raman_active": true, "kinetic_energy": "Si 52%, N 47%"}, {"frequency_cm-1": 387, "symmetry": "A′ (⊥ b)", "relative_intensity": 3, "raman_active": true, "kinetic_energy": "N 50%, Si 42%"}, {"frequency_cm-1": 395, "symmetry": "A′ (⊥ b)", "relative_intensity": 2, "raman_active": true, "kinetic_energy": "N 56%, Si 35%"}, {"frequency_cm-1": 395, "symmetry": "A″ (∥ b)", "relative_intensity": 13, "raman_active": true, "kinetic_energy": "N 53%, Si 43%"}, {"frequency_cm-1": 398, "symmetry": "A′ (⊥ b)", "relative_intensity": 0, "raman_active": true, "kinetic_energy": "N 53%, Si 46%"}, {"frequency_cm-1": 414, "symmetry": "A″ (∥ b)", "relative_intensity": 2, "raman_active": true, "kinetic_energy": "N 63%, Si 36%"}, {"frequency_cm-1": 425, "symmetry": "A′ (⊥ b)", "relative_intensity": 2, "raman_active": true, "kinetic_energy": "Si 52%, N 46%"}, {"frequency_cm-1": 434, "symmetry": "A″ (∥ b)", "relative_intensity": 1, "raman_active": true, "kinetic_energy": "N 58%, Si 40%"}, {"frequency_cm-1": 448, "symmetry": "A′ (⊥ b)", "relative_intensity": 5, "raman_active": true, "kinetic_energy": "N 70%, Si 30%"}, {"frequency_cm-1": 448, "symmetry": "A″ (∥ b)", "relative_intensity": 0, "raman_active": true, "kinetic_energy": "Si 52%, N 47%"}, {"frequency_cm-1": 455, "symmetry": "A′ (⊥ b)", "relative_intensity": 8, "raman_active": true, "kinetic_energy": "N 51%, Si 49%"}, {"frequency_cm-1": 457, "symmetry": "A″ (∥ b)", "relative_intensity": 4, "raman_active": true, "kinetic_energy": "N 52%, Si 46%"}, {"frequency_cm-1": 469, "symmetry": "A″ (∥ b)", "relative_intensity": 2, "raman_active": true, "kinetic_energy": "N 51%, Si 48%"}, {"frequency_cm-1": 479, "symmetry": "A′ (⊥ b)", "relative_intensity": 5, "raman_active": true, "kinetic_energy": "N 65%, Si 33%"}, {"frequency_cm-1": 489, "symmetry": "A′ (⊥ b)", "relative_intensity": 10, "raman_active": true, "kinetic_energy": "Si 57%, N 42%"}, {"frequency_cm-1": 506, "symmetry": "A″ (∥ b)", "relative_intensity": 4, "raman_active": true, "kinetic_energy": "Si 51%, N 48%"}, {"frequency_cm-1": 518, "symmetry": "A′ (⊥ b)", "relative_intensity": 6, "raman_active": true, "kinetic_energy": "Si 52%, N 46%"}, {"frequency_cm-1": 530, "symmetry": "A″ (∥ b)", "relative_intensity": 0, "raman_active": true, "kinetic_energy": "N 56%, Si 43%"}, {"frequency_cm-1": 556, "symmetry": "A″ (∥ b)", "relative_intensity": 1, "raman_active": true, "kinetic_energy": "N 53%, Si 44%"}, {"frequency_cm-1": 578, "symmetry": "A″ (∥ b)", "relative_intensity": 4, "raman_active": true, "kinetic_energy": "N 56%, Si 42%"}, {"frequency_cm-1": 585, "symmetry": "A′ (⊥ b)", "relative_intensity": 0, "raman_active": true, "kinetic_energy": "Si 82%, N 18%"}, {"frequency_cm-1": 597, "symmetry": "A′ (⊥ b)", "relative_intensity": 3, "raman_active": true, "kinetic_energy": "N 72%, Si 25%"}, {"frequency_cm-1": 620, "symmetry": "A″ (∥ b)", "relative_intensity": 0, "raman_active": true, "kinetic_energy": "Si 75%, N 25%"}, {"frequency_cm-1": 659, "symmetry": "A′ (⊥ b)", "relative_intensity": 2, "raman_active": true, "kinetic_energy": "Si 76%, N 24%"}, {"frequency_cm-1": 666, "symmetry": "A″ (∥ b)", "relative_intensity": 0, "raman_active": true, "kinetic_energy": "Si 65%, N 35%"}, {"frequency_cm-1": 673, "symmetry": "A″ (∥ b)", "relative_intensity": 1, "raman_active": true, "kinetic_energy": "N 51%, Si 49%"}, {"frequency_cm-1": 694, "symmetry": "A′ (⊥ b)", "relative_intensity": 0, "raman_active": true, "kinetic_energy": "Si 87%"}, {"frequency_cm-1": 700, "symmetry": "A′ (⊥ b)", "relative_intensity": 14, "raman_active": true, "kinetic_energy": "Si 54%, N 46%"}, {"frequency_cm-1": 713, "symmetry": "A′ (⊥ b)", "relative_intensity": 6, "raman_active": true, "kinetic_energy": "Si 51%, N 49%", "motion": "stretches Si–N"}, {"frequency_cm-1": 718, "symmetry": "A″ (∥ b)", "relative_intensity": 14, "raman_active": true, "kinetic_energy": "Si 52%, N 47%", "motion": "stretches Si–N"}, {"frequency_cm-1": 740, "symmetry": "A′ (⊥ b)", "relative_intensity": 10, "raman_active": true, "kinetic_energy": "Si 50%, N 49%", "motion": "stretches Si–N"}, {"frequency_cm-1": 754, "symmetry": "A″ (∥ b)", "relative_intensity": 32, "raman_active": true, "kinetic_energy": "N 54%, Si 46%", "motion": "stretches Si–N"}, {"frequency_cm-1": 760, "symmetry": "A′ (⊥ b)", "relative_intensity": 4, "raman_active": true, "kinetic_energy": "N 59%, Si 41%", "motion": "stretches Si–N"}, {"frequency_cm-1": 777, "symmetry": "A′ (⊥ b)", "relative_intensity": 43, "raman_active": true, "kinetic_energy": "N 75%, Si 25%", "motion": "stretches Si–N"}, {"frequency_cm-1": 787, "symmetry": "A″ (∥ b)", "relative_intensity": 8, "raman_active": true, "kinetic_energy": "N 61%, Si 39%", "motion": "stretches Si–N"}, {"frequency_cm-1": 801, "symmetry": "A″ (∥ b)", "relative_intensity": 43, "raman_active": true, "kinetic_energy": "N 74%, Si 26%", "motion": "stretches Si–N"}, {"frequency_cm-1": 813, "symmetry": "A′ (⊥ b)", "relative_intensity": 0, "raman_active": true, "kinetic_energy": "N 78%, Si 22%", "motion": "stretches Si–N"}, {"frequency_cm-1": 836, "symmetry": "A″ (∥ b)", "relative_intensity": 10, "raman_active": true, "kinetic_energy": "N 77%, Si 23%", "motion": "stretches Si–N"}, {"frequency_cm-1": 838, "symmetry": "A′ (⊥ b)", "relative_intensity": 64, "raman_active": true, "kinetic_energy": "N 77%, Si 23%", "motion": "stretches Si–N"}, {"frequency_cm-1": 841, "symmetry": "A′ (⊥ b)", "relative_intensity": 29, "raman_active": true, "kinetic_energy": "N 79%, Si 21%", "motion": "stretches Si–N"}, {"frequency_cm-1": 855, "symmetry": "A″ (∥ b)", "relative_intensity": 14, "raman_active": true, "kinetic_energy": "N 76%, Si 24%", "motion": "stretches Si–N"}, {"frequency_cm-1": 892, "symmetry": "A″ (∥ b)", "relative_intensity": 31, "raman_active": true, "kinetic_energy": "N 77%, Si 23%", "motion": "stretches Si–N"}, {"frequency_cm-1": 897, "symmetry": "A′ (⊥ b)", "relative_intensity": 12, "raman_active": true, "kinetic_energy": "N 83%, Si 17%", "motion": "stretches Si–N"}, {"frequency_cm-1": 908, "symmetry": "A″ (∥ b)", "relative_intensity": 0, "raman_active": true, "kinetic_energy": "N 75%, Si 25%", "motion": "stretches Si–N"}, {"frequency_cm-1": 916, "symmetry": "A′ (⊥ b)", "relative_intensity": 100, "raman_active": true, "kinetic_energy": "N 77%, Si 23%", "motion": "stretches Si–N"}, {"frequency_cm-1": 926, "symmetry": "A″ (∥ b)", "relative_intensity": 0, "raman_active": true, "kinetic_energy": "N 76%, Si 24%", "motion": "stretches Si–N"}, {"frequency_cm-1": 939, "symmetry": "A′ (⊥ b)", "relative_intensity": 37, "raman_active": true, "kinetic_energy": "N 83%, Si 17%", "motion": "stretches Si–N"}, {"frequency_cm-1": 942, "symmetry": "A″ (∥ b)", "relative_intensity": 13, "raman_active": true, "kinetic_energy": "N 76%, Si 24%", "motion": "stretches Si–N"}, {"frequency_cm-1": 959, "symmetry": "A′ (⊥ b)", "relative_intensity": 7, "raman_active": true, "kinetic_energy": "N 81%, Si 19%", "motion": "stretches Si–N"}, {"frequency_cm-1": 967, "symmetry": "A′ (⊥ b)", "relative_intensity": 6, "raman_active": true, "kinetic_energy": "N 87%", "motion": "stretches Si–N"}, {"frequency_cm-1": 968, "symmetry": "A″ (∥ b)", "relative_intensity": 0, "raman_active": true, "kinetic_energy": "N 84%, Si 16%", "motion": "stretches Si–N"}, {"frequency_cm-1": 989, "symmetry": "A′ (⊥ b)", "relative_intensity": 34, "raman_active": true, "kinetic_energy": "N 81%, Si 19%", "motion": "stretches Si–N"}, {"frequency_cm-1": 995, "symmetry": "A″ (∥ b)", "relative_intensity": 2, "raman_active": true, "kinetic_energy": "N 90%", "motion": "stretches Si–N"}, {"frequency_cm-1": 1021, "symmetry": "A″ (∥ b)", "relative_intensity": 0, "raman_active": true, "kinetic_energy": "N 77%, Si 22%", "motion": "stretches Si–N"}, {"frequency_cm-1": 1035, "symmetry": "A′ (⊥ b)", "relative_intensity": 19, "raman_active": true, "kinetic_energy": "N 87%", "motion": "stretches Si–N"}, {"frequency_cm-1": 1071, "symmetry": "A″ (∥ b)", "relative_intensity": 0, "raman_active": true, "kinetic_energy": "N 78%, Si 22%", "motion": "stretches Si–N"}, {"frequency_cm-1": 1081, "symmetry": "A″ (∥ b)", "relative_intensity": 3, "raman_active": true, "kinetic_energy": "N 82%, Si 18%", "motion": "stretches Si–N"}, {"frequency_cm-1": 1107, "symmetry": "A′ (⊥ b)", "relative_intensity": 0, "raman_active": true, "kinetic_energy": "N 79%, Si 21%", "motion": "stretches Si–N"}]}, "structure": {"cell": {"a": 14.338, "b": 5.599, "c": 9.679, "beta": 111.99}, "sites": [["Ca", "4a", 0, 0.2361, 0], ["Ca", "4a", 0.1093, 0.2464, 0.6957], ["Si", "4a", 0.0571, 0.1941, 0.3511], ["Si", "4a", 0.2538, 0.0034, 0.061], ["Si", "4a", 0.2552, 0.2904, 0.3159], ["Si", "4a", 0.3549, 0.4977, 0.124], ["Si", "4a", 0.3618, 0.208, 0.866], ["N", "4a", 0.1283, 0.0098, 0.4944], ["N", "4a", 0.1306, 0.3437, 0.271], ["N", "4a", 0.2949, 0.258, 0.1677], ["N", "4a", 0.295, 0.017, 0.4138], ["N", "4a", 0.3027, 0.2476, 0.6737], ["N", "4a", 0.3331, 0.4859, 0.9329], ["N", "4a", 0.4803, 0.4968, 0.7155], ["N", "4a", 0.4861, 0.1395, 0.9275]], "relaxed_in": "r²SCAN", "starting_structure": "a calculated one from the Materials Project"}, "ground_state": {"method": "r²SCAN", "program": "dft", "energy_above_hull_meV_per_atom": 0, "magnetic_order": "none"}, "notes_on_the_results": {"notes": ["The Born charges, as means over directions and each element's atoms, are 2.39 for Ca, 3.17 for Si and −2.58 for N. A line's dipole needn't follow from the mean Born charges, since their principal values run from 2.36 to 3.61 for Si and from −3.46 to −1.54 for N."]}, "run_times": {"this_property": ["r²SCAN DFPT Γ-point phonons, permittivity and Born charges with their ground state (30 atoms, 30 k-points, further k-points of its own for the field's response): 92 s on 16 vCPUs (AMD EPYC)."]}}